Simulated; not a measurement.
{"formula": "C9H7Br2NO2", "space_group": "Cc", "property": "relaxed structure and formation energy", "method": {"name": "r²SCAN+rVV10", "program": "dft", "known_error": "On molecular and organic crystals with hydrogen in our tests, none with a Hubbard U, it put 14 formation energies 0.1 eV per atom below their measured enthalpies, and made volumes 5% too small, on average. Its competing phases and elements may have used any of our builds. Put on one zero, their energies agreed within 0.13 meV per atom in nine of ten, but about one magnetic run in fifty ended in another state."}, "notes": ["The hull is built from a list of measured and predicted phases of these elements, in the same method. Most of those were relaxed by a learned potential and then loosely by DFT, which in a few left the potential's cell as it was.", "The formation energy leaves out zero-point energy, which matters with so much hydrogen.", "The cohesive energy is relative to free atoms, and not to free molecules.", "An organic compound can lie far above the hull and still keep, since its bonds change only over high barriers.", "The groups are judged by their atoms' distances, and leave out bonds to metals.", "A label such as C1 counts that element's sites, in the structure's order.", "The formation energy is relative to graphite, H₂ molecules, O₂ molecules, N₂ molecules and solid Br₂.", "Our list of phases has no other structure of this formula, so none was compared.", "In a crystal of molecules, the gap in r²SCAN+rVV10 was typically 35 to 45% narrower than by G₀W₀ in our tests."], "structure": {"cell": {"a": 16.714, "b": 3.916, "c": 14.65, "beta": 93.69}, "sites": [["C", "4a", 0, 0.026, 0], ["C", "4a", 0.0175, 0.3593, 0.1666], ["C", "4a", 0.0748, 0.1412, 0.0333], ["C", "4a", 0.0854, 0.3107, 0.1169], ["C", "4a", 0.2054, 0.229, 0.2088], ["C", "4a", 0.3475, 0.273, 0.933], ["C", "4a", 0.351, 0.4421, 0.0209], ["C", "4a", 0.4335, 0.4245, 0.5502], ["C", "4a", 0.4419, 0.2562, 0.6347], ["H", "4a", 0.172, 0.159, 0.2676], ["H", "4a", 0.2237, -0.0011, 0.1737], ["H", "4a", 0.2574, 0.3822, 0.2309], ["H", "4a", 0.3057, 0.3548, 0.5181], ["H", "4a", 0.3309, 0.2611, 0.0719], ["H", "4a", 0.3838, 0.1361, 0.7423], ["H", "4a", 0.4942, 0.39, 0.9355], ["O", "4a", 0.1572, 0.4424, 0.1465], ["O", "4a", 0.3746, 0.2155, 0.679], ["N", "4a", 0.3457, 0.1339, 0.8634], ["Br", "4a", 0.029, 0.4204, 0.7811], ["Br", "4a", 0.1644, 0.0627, 0.9637]], "relaxed_in": "r²SCAN+rVV10", "before_relaxation": {"source": "a measured one from the Crystallography Open Database", "space_group": "Cc", "cell": {"a": 16.849, "b": 4.035, "c": 14.816, "beta": 94.34}, "sites": [["C", "4a", 0, 0.0277, 0], ["C", "4a", 0.0179, 0.3504, 0.1647], ["C", "4a", 0.0745, 0.141, 0.034], ["C", "4a", 0.0847, 0.3032, 0.1156], ["C", "4a", 0.2038, 0.2205, 0.2073], ["C", "4a", 0.3485, 0.2898, 0.93], ["C", "4a", 0.3524, 0.4497, 0.0179], ["C", "4a", 0.4344, 0.422, 0.5486], ["C", "4a", 0.4432, 0.2625, 0.6318], ["H", "4a", 0.1753, 0.1791, 0.2606], ["H", "4a", 0.2142, 0.0117, 0.1778], ["H", "4a", 0.2539, 0.3295, 0.225], ["H", "4a", 0.3147, 0.3653, 0.5159], ["H", "4a", 0.336, 0.2903, 0.0629], ["H", "4a", 0.3872, 0.1232, 0.724], ["H", "4a", 0.4945, 0.4168, 0.944], ["O", "4a", 0.1568, 0.4283, 0.146], ["O", "4a", 0.3762, 0.2213, 0.6754], ["N", "4a", 0.3467, 0.1632, 0.8619], ["Br", "4a", 0.029, 0.4327, 0.7768], ["Br", "4a", 0.1621, 0.069, 0.9642]]}}, "values": {"formation_energy_eV_per_atom": -0.12, "energy_above_hull_meV_per_atom": 347, "cohesive_energy_eV_per_atom": 4.84, "band_gap_eV": 3.59, "gap_is_direct": true, "least_direct_gap_eV": 3.59, "density_g_per_cm3": 2.23, "volume_Å3_per_atom": 11.39, "magnetic_order": "none", "covalent_groups_of_non_metals_per_formula_unit": {"C9H7Br2NO2": 1}, "dimensions_of_bonding": 0, "is_polar": true, "nearest_neighbours_Å": {"H–O": 0.98, "C–H": 1.08, "C–N": 1.15, "C–O": 1.34, "C–C": 1.39, "C–Br": 1.89}, "neighbours": {"C1": "1 H at 1.08 Å and 2 C at 1.39 Å (C–C–C 120°)", "C2 and C3": "2 C at 1.39 to 1.40 Å (122° apart) and 1 Br at 1.89 Å", "C4 and C9": "1 O at 1.34 to 1.35 Å and 2 C at 1.39 to 1.40 Å", "C5": "3 H at 1.09 Å and 1 O at 1.44 Å", "C6": "1 N at 1.15 Å and 1 C at 1.45 Å (N–C–C 179°)", "C7": "2 H at 1.10 Å (105° apart) and 2 C at 1.45 and 1.51 Å (C–C–C 113°)", "C8": "3 C (1 at 1.39, 1 at 1.40 and 1 at 1.51 Å)", "H1, H2, H3, H4, H5 and H7": "1 C at 1.08 to 1.10 Å", "H6": "1 O at 0.98 Å, facing 1 N at 1.92 Å (O–H···N 146°)", "O1": "2 C at 1.35 and 1.44 Å (115° apart)", "O2": "1 H at 0.98 Å and 1 C at 1.34 Å", "N": "1 C at 1.15 Å", "Br1 and Br2": "1 C at 1.89 Å"}, "lowest_mixture_of_other_formulas": [{"formula": "C", "share_of_atoms": 0.405}, {"formula": "NH4Br", "space_group": "P-43m", "share_of_atoms": 0.286, "formation_energy_eV_per_atom": -0.6, "structure_is_from": "the Materials Project"}, {"formula": "(H3O)Br", "space_group": "R3m", "share_of_atoms": 0.238, "formation_energy_eV_per_atom": -0.827, "structure_is_from": "the Materials Project"}, {"formula": "CO2", "space_group": "Pa-3", "share_of_atoms": 0.071, "formation_energy_eV_per_atom": -1.384, "structure_is_from": "the Materials Project"}], "energy_above_that_mixture_meV_per_atom": 347}, "measured": ["Measured at 213 K: a = 16.849 Å, b = 4.035 Å, c = 14.816 Å and β = 94.34° (Journal of Organic Chemistry, 2005; COD 4020459). The relaxed volume is 4.7% smaller. In the measured cell, the relaxed fractional coordinates put every atom but H within 0.12 Å of its measured place, and every H within 0.27 Å. A measured place of H is often rough, above all where it was found with X-rays, which hardly see H and put it too near the atom that it is bonded to. One C atom's nearest N in the measured crystal lies at 1.13 Å, and in the relaxed one those two lie 1.15 Å apart. Either the calculation or the measurement may be at fault, since published coordinates are often much less sure than the cell.", "Measured: volume 11.96 Å³/atom (213 K, diffraction)."], "notes_on_the_results": {"notes": ["DFT reaches this structure both by itself and after a learned potential has taken the relaxation's first steps. No distortion of lower symmetry was looked for, except any that an order of spins or orbitals brings, so the crystal may be unstable against one.", "The strongest bonds, judged by their lengths, form separate C₉H₇O₂NBr₂ groups, and the shortest contact between those is H–N at 1.92 Å. Between atoms other than H it is O–N at 2.79 Å.", "No moments survive from a start with parallel spins.", "The band gap is direct, at the zone-boundary point k = (1, 0, 0). Here k is in the reciprocal axes of the conventional cell."]}, "run_times": {"relaxation_and_ground_state": ["The learned potential PET-MAD, first guess at the structure, which DFT may not use (42 atoms): 19 s on 4 vCPUs (Intel Xeon).", "r²SCAN+rVV10 single point, 2 runs (42 atoms, 24 k-points, spin-polarised): 16 s each on 16 vCPUs (AMD EPYC).", "r²SCAN+rVV10 relaxation, 4 runs (42 atoms): from 11 s (24 k-points, 2 steps) to 27 s (24 k-points, 13 steps) on 16 vCPUs (AMD EPYC), summing to 87 s.", "r²SCAN+rVV10 single point with band energies, 2 runs (42 atoms, 24 k-points): 9 s (bands at 5 k-points) and 24 s (bands at 62 k-points) on 16 vCPUs (AMD EPYC).", "Together these used 42 vCPU-minutes."]}}